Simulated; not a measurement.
{"film": "amorphous In–Ga–Zn oxide (In:Ga:Zn = 5:1:6)", "defect": "one added H", "method": "Plane-wave PAW DFT in VASP 6.6.1, with the potentials In_d, Ga_d_GW, Zn, O and H, at 450 eV, in a periodic amorphous cell of about 72 metal atoms, made self-consistent at the one k-point (¼, ¼, ¼). Each run begins with a rough one in PBEsol, which in a charged cell gives a BRMIX warning, as it starts from neutral atoms. Every run is a single point at a structure that r²SCAN relaxed in our DFT code, in a cell that a learned potential had quenched. A defect's structure is a minimum from a search about one site. It needn't be the lowest there, nor its charge the stable one. The cell has one defect for about 100 O, and a uniform background cancels any charge. Its O are matched to the perfect film's by the least movement, which also names any vacant site, and a distance from the defect is from the nearest of that site and its H. r²SCAN and LAK are meta-GGAs, and HSE06 is a screened hybrid. A shift is a core electron's binding energy, as XPS sees it, less its element's mean in the perfect cell. An initial-state shift has no hole, and is that of the depth of r²SCAN's 1s level, for the metals too. A shift with the hole comes from the cost in total energy of taking an electron from one atom's O 1s, In 3d, Ga 2p or Zn 2p shell and out of the cell, while the valence electrons relax, without spin, and the atoms and the other core electrons are held. That cost less the 1s level's depth is set against its mean over eight O, or two atoms of that metal, drawn at random from the perfect cell, and the difference is added to the initial-state shift. A defect's cell is aligned with the perfect one on the levels of the half of the atoms that lie furthest from the defect. The atoms described are any hydroxyl's O, the nearest metal to any H on metal and, where electrons are trapped, the nearby metal or pair of metals whose spheres gain most s electrons in r²SCAN. Beside an H, those must also match the metals that hold the electrons in our DFT code. If that leaves no O or no metal, the most changed one is added, which is that within 4 Å whose 1s level the defect moves most, up or down. In, Ga and Zn count as bonded to O within 2.65, 2.35 and 2.5 Å, and to H within 2.45, 2.2 and 2.25, and H to O within 1.3.", "film's_making": "The film is modelled by 7 cubic, periodic and stoichiometric cells of 162 atoms, with no surface and no hydrogen of their own. A learned potential cooled each from a melt, at 10 K/ps from 1,900 to 700 K, at no pressure. 1 more of this film's cells was dropped for beginning to crystallise. r²SCAN relaxed the cells to zero pressure, though a cube keeps a shear stress of about 1 GPa, and aged them: it put a vacancy (neutral, and +2) or a proton at each O, or a hydride beside each metal atom, relaxed, undid that and relaxed again, and kept any form that was over 0.04 eV lower with no O–O or metal–metal bond. A wider search can still find lower ones. A sputtered or ALD film isn't made so, and its structure may differ.", "known_errors": "An initial-state shift can have the wrong sign beside a defect: in our first 450 or so defects, r²SCAN's hole added 0.4 to 1.0 eV at a hydroxyl, and took 0.3 to 1.0 eV from a metal with trapped electrons, 0.2 ± 0.1 from a hydride's metal and 0.1 ± 0.2 from an O beside a vacancy. Beside a charged defect that was alone, with no free carriers, the shifts would be roughly 0.2 eV higher for each positive charge and lower for each negative one, which can be 100% of them, and that isn't added. The few drawn atoms leave the zero of the shifts with a hole unsure by about 0.04 eV, or 8% of a shift of 0.5 eV. In five defects' cells, a cutoff of 600 eV or four k-points moved r²SCAN's shifts by at most 0.01 eV, or 2% of their mean size. Between gases, such shifts were within about 5% of those of PySCF with all electrons, though each metal had only two or three gases. No larger cell was tried, and no second code has repeated a film.", "lab_check": "Against hydroxyls' measured O 1s shifts in eight crystalline hydroxides and oxyhydroxides, r²SCAN's were 14% (0.16 eV) off on average, mostly too small, which passes our bar of 25%. LAK's and HSE06's were 12% off. In amorphous InGaZnO₄, ZnGa₂O₄ and ZnAl₂O₄, seven separations of O 1s from a metal's line, less the same in that metal's own oxide, were 92% (0.23 eV) off in r²SCAN, which misses that bar, though the sources themselves scatter by 0.1 to 0.3 eV. The shifts of metal–metal bonds in GaSe and InSe had the right sign and were 33% too small, but are too few for a test. No shift at a vacancy or a hydride was checked.", "series": "XPS shifts: added H atoms in amorphous In–Ga–Zn oxide (In:Ga:Zn = 5:1:6)", "cell": {"name": "cell 2, site 133", "atoms_with_no_defect": "In30 Ga6 Zn36 O90", "side_Å": 12.76, "film's_density_g/cm³": 6.14}, "charge": "−1", "hydrogen_is": "H on metal", "atoms_within_4_Å_of_the_defect_or_described_below,_by_their_numbers_in_this_cell,_xyz_in_Å": "H 162: 0.00 0.00 0.00; Zn 59: 0.27 -0.95 1.36; In 15: 1.42 0.09 -1.35; O 114: -2.30 -1.11 -0.77; O 153: 1.34 -2.01 -1.20; O 119: -0.36 0.73 -2.61; O 134: 2.10 -0.53 1.73; O 80: 1.98 1.94 -0.49; In 4: -0.77 -2.51 -1.03; O 96: -1.74 2.23 -0.22; O 158: -1.31 -0.74 2.46; In 7: -2.28 0.84 -1.69; O 159: -0.07 -2.90 1.01; Zn 40: -2.68 -1.13 1.16; O 149: 0.34 2.09 2.32; Zn 62: 2.13 1.55 1.75; Zn 37: -0.96 0.99 3.16; Zn 60: 0.95 3.48 -0.45; O 146: 3.57 -0.26 -1.13; Zn 47: 3.73 -0.91 0.70; In 24: 1.91 -3.43 0.38", "about_this_form": ["This form came from a search for H on metal, which usually isn't the lowest at this charge: in r²SCAN a hydroxyl beside a metal–metal bond is often lower."], "atoms": [{"line": "O 1s of atom 153", "is": "the most changed O within 4 Å", "neighbours_(and_how_many_O_each_metal_has)": "In at 2.11 Å (5 O), In at 2.17 Å (5 O), In at 2.20 Å (5 O)", "from_the_defect_Å": 2.7, "in_the_perfect_film": "In at 2.05 Å (5 O), Zn at 2.07 Å (4 O), In at 2.12 Å (5 O), In at 2.44 Å (5 O)", "moved_from_there_Å": 1.02, "initial-state_shift_in_r²SCAN_eV": -0.56, "of_which_the_change_from_the_perfect_film_eV": -0.5, "shift_with_the_hole_eV": {"r²SCAN": -0.78, "LAK": -0.79, "HSE06": -0.78}}, {"line": "Zn 2p of atom 59", "is": "the nearest metal to an H on metal", "neighbours": "O at 1.91, 1.94 and 2.01 Å; H at 1.68 Å; nearest metal Zn at 2.91 Å", "from_the_defect_Å": 1.68, "in_the_perfect_film": "O at 1.89, 1.89, 2.04 and 2.07 Å; nearest metal Zn at 2.88 Å", "moved_from_there_Å": 0.28, "initial-state_shift_in_r²SCAN_eV": 0.32, "of_which_the_change_from_the_perfect_film_eV": 0.2, "shift_with_the_hole_eV": {"r²SCAN": -0.05, "LAK": -0.1, "HSE06": -0.11}}], "other_atoms_within_4_Å": {"columns": "the atom (and its neighbours), its distance from the defect in Å, its initial-state shift in r²SCAN, and the change in that from the perfect film, in eV", "rows": ["In 15 (5 O and 1 H, was 5 O) 1.96 0.11 -0.04", "O 114 (In2Zn2) 2.67 0.71 0.02", "O 119 (In4) 2.74 0.50 -0.16", "O 134 (Zn4) 2.77 -0.03 -0.03", "O 80 (In2Zn2) 2.82 0.24 -0.04", "In 4 (5 O) 2.82 -0.11 0.04", "O 96 (InGaZn) 2.83 -0.26 0.08", "O 158 (Zn4) 2.89 -0.08 -0.07", "In 7 (5 O) 2.96 0.56 0.05", "O 159 (In3Zn) 3.07 -0.14 0.14", "Zn 40 (4 O) 3.13 0.03 0.03", "O 149 (GaZn2) 3.14 -0.46 0.05", "Zn 62 (5 O) 3.16 -0.39 -0.01", "Zn 37 (4 O) 3.44 -0.59 0.08", "Zn 60 (3 O, was 4 O) 3.64 0.54 0.22", "O 146 (In3Zn) 3.76 -0.18 -0.14", "Zn 47 (4 O) 3.90 -0.21 -0.04", "In 24 (5 O) 3.94 -0.19 -0.22"]}, "initial-state_shifts_in_r²SCAN_of_the_cell's_90_O": {"mean_change_from_the_perfect_film_of_the_10_within_4_Å_eV": -0.07, "greatest_eV": {"here": 0.71, "at_the_same_sites_in_the_perfect_film": 0.75}, "number_over_+0.8_eV": {"here": 0, "at_the_same_sites_in_the_perfect_film": 0}}, "rough_addition_to_the_shifts_beside_the_defect_if_it_were_alone,_with_no_background_or_free_carriers,_as_a_point_charge_in_the_film's_calculated_static_permittivity_eV": -0.19, "mean_seconds_for_one_hole_on_16_vCPUs,_with_the_last_two_starting_from_r²SCAN's_orbitals": {"the start in PBEsol": 279, "r²SCAN": 448, "LAK": 582, "HSE06": 2895}, "run_times": ["r²SCAN ground state, with core levels and field gradients, in VASP, 2 runs (162 to 163 atoms): 599 to 818 s each on 16 vCPUs (AMD EPYC).", "single points with a core hole in r²SCAN, then LAK, then HSE06, in VASP, 2 runs (163 atoms): 4,139 to 4,272 s each on 16 vCPUs (AMD EPYC).", "LAK ground state, with core levels and field gradients, in VASP (163 atoms): 553 s on 16 vCPUs (AMD EPYC).", "HSE06 ground state, with core levels and field gradients, in VASP (163 atoms): 2,970 s on 16 vCPUs (Intel Xeon)."]}